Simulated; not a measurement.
{"film": "TiAl", "face": "γ-TiAl(110)", "precursor": "Ti(CH3CH(CH3)O)4", "co_reactants": ["Al(C2H5)3"], "about": "A calculated cycle of thermal atomic layer deposition (ALD), in growth on one face of the film itself, so it says nothing of nucleation on another material. Its values are calculated, and use a measurement only where they say so. The precursor and the process may never have been tried, and volatility wasn't calculated. * marks an adsorbed species, (g) a gas and (s) a solid. Formulas show which atoms are joined, and no multiple bonds.", "caveat": "In rev-vdW-DF2's tests of this slab with Cl, CO and an adatom, a finer k-mesh than the energies' moved an energy of adsorption by up to 0.02 eV (1.3%), a wider cell (where the site was the same) by 0.02 eV (1.4%), and more held layers by 0.09 eV (6.0%), where the percentages are of those energies' mean size. The film is taken to be this form of the crystal, though it may grow in another, or be amorphous. The clean slab has no moment in rev-vdW-DF2, but r²SCAN+rVV10 has a magnetic state that is 5 meV an atom lower, which isn't used.", "series": ["Thermal ALD on γ-TiAl(110) with Al(C2H5)3, in which the metal's precursor changes", "Thermal ALD on γ-TiAl(110) from Ti(CH3CH(CH3)O)4, in which the co-reactant changes", "Thermal ALD from Ti(CH3CH(CH3)O)4 and Al(C2H5)3, in which the film or its face changes"], "conditions": "Ti(CH3CH(CH3)O)4 at 10 Pa for 2 s, then Al(C2H5)3 at 100 Pa for 10 s, each followed by 5 s in vacuum. Single Al(C2H5)3 units are in equilibrium with larger molecules, which are taken to land as such units with no barrier.", "method": {"slab": "The slab was cut from the crystal at rev-vdW-DF2's lattice (a = 2.808, c = 4.064 Å), and is 8.4 Å thick, with its lowest 57% of atoms held and Al outermost. Its indices are those of the usual four-atom cell, whose a is √2 times that one. In rev-vdW-DF2 it had the lowest surface energy, by only 1 to 3%, of 8 endings of 5 low-index faces that aren't polar, each in its smallest cell, at chemical potentials midway between those of the film's equilibria with its two neighbouring solids.", "dft": "Plane-wave PAW DFT in our DFT code. Each adsorbed fragment and each step was calculated alone on a slab about 11 to 14 Å wide. Learned potentials proposed poses and paths, and rev-vdW-DF2 gave the structures and the adsorbates' harmonic vibrations. r²SCAN+rVV10, optB88-vdW and RPBE are single points on those. optB88-vdW is close kin to rev-vdW-DF2, so their agreement shows little. RPBE has no dispersion, and can leave a molecule unbound on those structures, which acts as a false barrier to its landing, so its kinetics means little for bulky precursors. r²SCAN+rVV10 would make this slab a magnet, so for states with a moment it ran without spin, and rev-vdW-DF2's change with spin was added. ", "network": "The steps were listed by rule: the loss of each ligand, the scissions of small fragments, chosen transfers of H and of ligands, and the ways to volatile products. A step outside that list may be faster. A metal complex or silane that any of our cycles doses is taken only in the pose in which it lands, even where a step makes it on the face. Some have a form that is lower by 0.2 to about 2 eV, so such a step can be far too slow. A larger ligand breaks down only by the one or two routes that a rough search with the learned potential PET-MAD found easiest, and takes H in one order. That choice matters: for one Ru precursor, adding other cycles' carbon fragments cut the growth 7 to 600 times, and the precursor's own deposition thousands of times. The co-reactant by itself runs on all this cycle's steps, which depend on the precursor's ligands, so its own deposit, and whether growth counts as self-limited, can differ greatly between cycles on one face.", "rates": "Harmonic transition-state theory, on the adsorbates' own modes less a saddle's lowest, with those under 50 cm⁻¹ raised to that, and ideal gases with their full entropy. There's no tunnelling, and equivalent paths count once. Diffusion and a molecule's landing in its adsorbed state are assumed to have no barrier. An atom joins or leaves a solid, with no barrier, as a bare adatom. On a flat face a lone one usually lies well above the solid, so the last ligand may leave more easily at a real step or island. A metal atom can also do so with one of the face's O, as at a kink, and in a further run with one halogen. Either can give etching, which may or may not be real. Where DFT's layers of a compound film's own elements, or of Al or Zn, gather into islands, atoms also pass straight between those and the solids, which can speed etching as well as growth, though a step's values are a lone adatom's. Other atoms first have to leave theirs.", "simulation": "Our own mean-field rate equations, with 15 sites a nm² and nothing fitted to measurements, ran from the clean face for up to 100 cycles. Residues can go on building up for thousands, so even a growth that isn't marked as still changing may later fall, or stop. By-products never return, one with a metal, Si or B but no C or H leaves no faster than its vapour pressure in that functional allows (where it isn't also a reactant, and the calculated solids and 100 Pa of O2 can make it up; RPBE's is often many powers of ten above the others', and can give false etching), and the face keeps its structure. In a cycle, residues stay on top and block the face, and a solid that their chemical potentials favour is only noted. The precursor was also run by itself, on the steps that all its cycles on this face share, and once more with its metal's carbides, nitrides, oxides and phosphides free to grow and one atomic layer of the film within reach. Any carbon of its own can also become graphite, with no barrier, in a third such run, and in no other. In those three its own O, and its N except on a nitride, are crowded as its other fragments are. No other solid has a surface of its own, so the model can miss the growth of an oxide that ends a real window. The cycles ended sooner only where they repeated exactly, or were very slow to integrate. Any others are marked as still changing if their deposit varied by over 5% plus 0.005 atoms a nm² in the last 30, unless they swing. A swing's mean can depend on the time steps. The metal and each calculated compound of the film's two elements can grow, with no barrier to nucleation or to mixing, though a bare metal atom reaches a compound only through its pure solid, and one atomic layer of the earlier film can react in each cycle, or in the whole of a reactant's run by itself. Many windows rest on that depth. Bare foreign adatoms that are under 1e-20 a site name no solid, unless the face also holds islands of them, or bare carbon chains.", "crowding": "A fragment's binding weakens as in DFT's layers of it, or of one with the same two or more atoms other than H, and steeply beyond the densest, which a small cell can make too sharp for a large ligand. Any other, and NH3, is raised by the layer's spreading pressure times its van der Waals footprint, and if it's volatile by at most its binding. Any attraction in DFT's layers is left out, unless single atoms gather into islands. A gas with a calculated vapour pressure counts as volatile above 1e-4 Pa, a sharp switch that can itself start or stop the growth. Only this cycle's own layers lend their curves, so another cycle on this face may crowd the same fragment differently. A molecule that may lie on top of the layer takes almost no room, so one that evaporates slowly can pile up past a layer. A metal complex's saddle is raised as its reactants are, and any other by the mean of its two sides. There are no hydrogen bonds between unlike species, so NH3 and H2O are hindered too much. In 5678 of our rev-vdW-DF2 calculations of a fragment or a saddle in a layer of another, made after this rule was chosen, the mean rise was 0.52 eV, and 0.80 eV by this rule, whose mean error was 0.50 eV (77% of the rises' mean size). 40% of those layers were of O, CO, Cl or F, and 75% on pure metals. A full layer can jam, since a step's products need their whole size in it, which can give a false lack of growth. Growth can be very sensitive to those sizes: making one residue 7% smaller cut one cycle's a hundredfold, and giving fragments that differ only in H their own sizes, in place of one, moved some onsets by over 200 K, in several functionals alike. The model also assumes that H crowds only H, that bare metal atoms crowd only each other, that a co-reactant's own O, N, halogen, Si, B, Al or Zn species crowd only each other (but for O beside a halide or oxide precursor), and that all the rest crowd each other. In DFT's layers those groups do crowd each other. The assumption stands in for a real layer's defects and for reactions on top of it, so the groups' amounts can add up to more than a real face holds. One further run has a single group. Where a layer was calculated in two cells, and its lone fragment binds more strongly in the wider one than in the narrower, that gain is left out, as is any smaller repulsion."}, "checks_against_measurements": ["This model missed our pass mark against published processes (70% of each outcome right, and temperatures within 50 K, better than guessing their median and 75% in order). So did an earlier version, whose cases guided its changes. It ran at its own doses, on flat faces, and is fitted to no case, but wasn't built blind to any. Growth counted, self-limited or not, at any temperature that the paper tried, unless one foreign solid stayed favoured. The figures are rev-vdW-DF2's. Its new cases are too few for a pass. Of 6 processes that grew the metal, it grew it in 3, but all of those are just old cases with one more dose. In 6 that grew an oxide or a nitride, it grew no metal, but nothing else either. For 7 precursors, its temperatures of decomposition were a mean 219 K from the published ones (42% of the absolute temperature; +162 K with its sign), or 120 K (23%; +40 K) if their carbon can become graphite, against 85 K for guessing their median. Many of the published ones are only upper bounds, and one is disputed. On the old cases, which are no test of the changes, it grew the metal in 19 of the 24 that did (RPBE in 4, and rev-vdW-DF2 in 2 if every adsorbate crowds every other), and wrongly in 3 of the 11 that didn't. It was off by 78 K (16%; +58 K) in 18 lowest reported temperatures of growth, against 47 K for guessing, and by 267 K (50%; +255 K) in 8 of decomposition, or 126 K (24%; +37 K) with graphite, against 86 K. Temperatures outside 50 to 650 °C count as those ends, and without graphite 9 of the 15 precursors didn't decompose below 650 °C. Most of the processes that grew the metal burn the ligands of Ru, Rh or Ir, and none confirms the model's growth from a chloride, or of a silicide or an aluminide.", "Against the tabulated enthalpies of 26 whole reactions of 12 precursors (halides, carbonyls and RuO₄), for each molecule of precursor, the mean absolute error was 1.57 eV (47% of the mean size) in rev-vdW-DF2, 1.59 (47%) in r²SCAN+rVV10, 1.94 (57%) in optB88-vdW and 1.76 (52%) in RPBE. Every one was too far uphill in every method, so the methods' spread doesn't show this error. VASP repeated three of them in all but RPBE, and was a further 0.05 to 0.36 eV uphill (2% to 13% of the error). In rev-vdW-DF2, 93 differences between them of over 0.3 eV (5.1 on average) were 15% off, and 95% had the right sign. So rev-vdW-DF2 missed our pass mark (0.5 eV and 15%). For 3 that burn two precursors' ligands, the mean absolute error was 5.53 eV (8.9% of the mean size) in rev-vdW-DF2, 4.46 (7.1%) in r²SCAN+rVV10, 5.67 (9.1%) in optB88-vdW and 4.88 (7.8%) in RPBE. So rev-vdW-DF2 missed our pass mark (the same).", "Against 15 barriers of small molecules on Ru, Rh, Ir and NiAl, derived from measurements (three are those of functionals that match molecular beams, one of them RPBE), the mean absolute error was 0.41 eV (46% of the mean size) in rev-vdW-DF2, 0.50 (55%) in r²SCAN+rVV10, 0.35 (39%) in optB88-vdW and 0.16 (18%) in RPBE. On average rev-vdW-DF2 put the 7 from the gas 0.56 eV (77%) too low, the 5 splittings on the surface 0.29 eV (31%) too low and the 3 recombinations 0.28 eV (22%) too high. In rev-vdW-DF2, 29 differences between them of over 0.2 eV (0.87 on average) were 58% off, and 86% had the right sign. So rev-vdW-DF2 missed our pass mark (0.2 eV and 25%, with differences under 50% off and 85% right in sign). RPBE met it. Trends between faces are barely tested. No measured case had a halogen, a precursor or a large ligand, or was on Mo or a silicide.", "Against 9 binding energies of H, O and small molecules on Ru, Rh and Ir, derived from measurements, the mean absolute error was 0.33 eV (29% of the mean size) in rev-vdW-DF2, 0.49 (43%) in r²SCAN+rVV10, 0.33 (29%) in optB88-vdW and 0.29 (25%) in RPBE. In rev-vdW-DF2, all of them were too strong. RPBE's error is mostly that of NH₃ and two alkanes, which it binds too weakly or not at all. In rev-vdW-DF2, 7 differences between them of over 0.2 eV (0.61 on average) were 25% off, and 100% had the right sign. So rev-vdW-DF2 missed our pass mark (0.2 eV and 25%, with differences under 50% off and 85% right in sign). Trends between faces are barely tested. No measured case had a halogen, a precursor or a large ligand, or was on Mo or a compound."], "this_network": {"fragments": 56, "steps": {"with a saddle": 84, "dropped, since a fragment of theirs falls apart by itself": 2}, "layers": 14}, "how_steps_are_given": "Each functional's list is the reaction energy and the barrier (electronic, in eV), and log10 of the rate constant per second at 200, 300 and 400 °C. All are for the bare face, and count from reactants that lie apart, so crowding changes them. A rate is the constant times each reactant's coverage, and a landing's is for one site at its dose's pressure. The bonds and the prefactor are rev-vdW-DF2's, and the prefactor goes with the electronic barrier at 300 °C. The lists of fastest steps rank only scissions, chosen transfers and desorption, and not additions or most other reverse steps, which may be faster.", "cycle": {"simulation": "rev-vdW-DF2's at 400 °C", "outcome": "no growth of TiAl, with solid TiC favoured", "route": "A closed route for one unit of film, which doesn't run at any useful rate. It's pieced together from the commonest steps in any of that simulation's cycles, with a preference for taking up a co-reactant and for ordinary by-products.", "net": {"reaction": "Ti(CH3CH(CH3)O)4(g) + Al(C2H5)3(g) → TiAl(s) + 8/3 CH3CHCH2(g) + 3 C2H4(g) + 4 CO(g) + 15/2 H2(g)", "electronic energy, and free energy at 200, 300 and 400 °C with each gas at 1 bar, in eV": {"rev-vdW-DF2": [16.15, 3.92, 1.82, -0.28], "r²SCAN+rVV10": [17.7, 5.47, 3.37, 1.27], "optB88-vdW": [16.11, 3.88, 1.78, -0.32], "RPBE": [13.73, 1.5, -0.6, -2.7]}, "agreement": "The functionals disagree on the sign at 300 °C, where they differ by up to 3.97 eV, or 210% of its mean size.", "by_other_methods": {"about": "Enthalpy at 298 K, partly from measurement. The gases and the solid's free atoms are in each method, in Gaussians, with rev-vdW-DF2's vibrations. The atoms condense by their elements' measured enthalpies of sublimation (CRC Handbook, 2000), and a compound forms from its elements in rev-vdW-DF2. It has no spin–orbit coupling, whose lowering of a heavy atom would put deposition further downhill. No rate or simulation uses it. Against the tabulated enthalpies of 12 reductions of gaseous halides and oxides by H₂, the mean absolute error was 0.46 eV (20% of the mean size) in ωB97M-V, 0.55 (23%) in ωB97M(2) and 0.35 (15%) in CCSD(T). So ωB97M-V missed our pass mark (0.5 eV and 15%). On the 26 reactions by which the slabs' methods were checked, the mean absolute error was 0.72 eV (21% of the mean size) in ωB97M-V, 0.85 (25%) in ωB97M(2) and 0.32 (9.4%) in CCSD(T). On the 3 that burn ligands, the mean absolute error was 1.68 eV (2.7% of the mean size) in ωB97M-V, 1.68 (2.7%) in ωB97M(2) and 0.32 (2.1%) in CCSD(T) (on the 1 that gave a value). No scored case had Rh or Ir.", "enthalpy_at_25_°C_eV": {"ωB97M-V": 13.04, "ωB97M(2)": 13.31}}}, "doses": [{"dose": "Ti(CH3CH(CH3)O)4", "sum": "1/2 Al3Ti(s) + Ti(CH3CH(CH3)O)4(g) → 3/2 TiAl(s) + 8/3 CH3CHCH2(g) + 6 H2(g) + 4 C* + 4 O*", "steps": [{"step": "Ti(CH3CH(CH3)O)4(g) → Ti(CH3CH(CH3)O)4*", "rev-vdW-DF2": [-3.28, 0.0, 3.7, 3.6, 3.6], "r²SCAN+rVV10": [-3.61, 0.0, 3.7, 3.6, 3.6], "optB88-vdW": [-3.56, 0.0, 3.7, 3.6, 3.6], "RPBE": [-0.54, 0.0, -1.7, -2.5, -3.0]}, {"step": "Ti(CH3CH(CH3)O)4* → Ti(CH3CH(CH3)O)3* + CH3CH(CH3)O*", "rev-vdW-DF2": [0.2, 0.83, 5.1, 6.6, 7.7], "r²SCAN+rVV10": [0.29, 0.96, 3.6, 5.4, 6.7], "optB88-vdW": [0.29, 0.85, 4.8, 6.4, 7.5], "RPBE": [-0.41, 0.67, 6.7, 8.0, 8.8], "bonds_at_the_saddle": "Ti–O 3.05 Å", "log10_prefactor": 13.9}, {"step": "Ti(CH3CH(CH3)O)3* → Ti(CH3CH(CH3)O)2* + CH3CH(CH3)O*", "rev-vdW-DF2": [0.49, 0.93, 2.3, 4.0, 5.2], "r²SCAN+rVV10": [0.53, 1.05, 1.0, 3.0, 4.3], "optB88-vdW": [0.5, 0.9, 2.7, 4.3, 5.5], "RPBE": [0.47, 0.94, 2.3, 4.0, 5.2], "bonds_at_the_saddle": "Ti–O 3.06 Å", "log10_prefactor": 12.2}, {"step": "Ti(CH3CH(CH3)O)2* → Ti(CH3CH(CH3)O)* + CH3CH(CH3)O*", "rev-vdW-DF2": [0.79, 1.28, -0.3, 2.1, 3.7], "r²SCAN+rVV10": [0.9, 1.44, -2.1, 0.6, 2.5], "optB88-vdW": [0.8, 1.29, -0.5, 1.9, 3.6], "RPBE": [0.8, 1.17, 0.8, 3.0, 4.5], "bonds_at_the_saddle": "Ti–O 2.85 Å", "log10_prefactor": 13.3}, {"step": "Ti(CH3CH(CH3)O)* → Ti* + CH3CH(CH3)O*", "rev-vdW-DF2": [0.64, 1.06, 1.7, 3.6, 5.0], "r²SCAN+rVV10": [0.74, 1.18, 0.3, 2.5, 4.0], "optB88-vdW": [0.63, 1.05, 1.7, 3.7, 5.0], "RPBE": [0.74, 1.11, 1.1, 3.1, 4.6], "bonds_at_the_saddle": "Ti–O 2.78 Å", "log10_prefactor": 12.9}, {"step": "CH3CH(CH3)O* → CH3CHCH3* + O*", "times": "4", "rev-vdW-DF2": [-0.85, 0.93, 4.7, 6.3, 7.4], "r²SCAN+rVV10": [-0.81, 1.02, 3.7, 5.5, 6.7], "optB88-vdW": [-0.95, 0.88, 5.3, 6.8, 7.8], "RPBE": [-0.71, 1.09, 3.0, 4.9, 6.2], "bonds_at_the_saddle": "C–O 2.13 Å", "log10_prefactor": 14.5}, {"step": "CH3CHCH3* → CH3CHCH2* + H*", "times": "8/3", "rev-vdW-DF2": [0.02, 0.96, 3.9, 5.5, 6.5], "r²SCAN+rVV10": [-0.02, 0.97, 3.8, 5.4, 6.5], "optB88-vdW": [0.05, 1.01, 3.3, 5.0, 6.1], "RPBE": [0.1, 1.13, 2.1, 4.0, 5.3], "bonds_at_the_saddle": "C–H 1.47 Å", "log10_prefactor": 13.9}, {"step": "CH3CHCH3* → CH3CCH3* + H*", "times": "4/3", "rev-vdW-DF2": [0.12, 1.13, 2.8, 4.6, 5.9], "r²SCAN+rVV10": [0.14, 1.18, 2.4, 4.2, 5.6], "optB88-vdW": [0.13, 1.18, 2.3, 4.2, 5.5], "RPBE": [0.41, 1.44, -0.5, 1.9, 3.6], "bonds_at_the_saddle": "C–H 1.74 Å", "log10_prefactor": 14.6}, {"step": "CH3CHCH2* → CH3CHCH2(g)", "times": "8/3", "rev-vdW-DF2": [0.41, 0.41, 12.0, 12.6, 12.9], "r²SCAN+rVV10": [0.45, 0.45, 11.6, 12.2, 12.6], "optB88-vdW": [0.45, 0.45, 11.6, 12.2, 12.6], "RPBE": [-0.08, 0.0, 13.0, 13.1, 13.1], "log10_prefactor": 16.2}, {"step": "CH3CCH3* → CH3CCH2* + H*", "times": "4/3", "rev-vdW-DF2": [-0.57, 0.89, 5.5, 6.9, 7.8], "r²SCAN+rVV10": [-0.66, 0.88, 5.6, 7.0, 7.9], "optB88-vdW": [-0.44, 1.05, 3.8, 5.4, 6.6], "RPBE": [-0.11, 1.29, 1.2, 3.3, 4.8], "bonds_at_the_saddle": "C–H 1.55 Å", "log10_prefactor": 14.7}, {"step": "CH3CCH2* → CH3CCH* + H*", "times": "4/3", "rev-vdW-DF2": [-0.74, 0.29, 11.4, 11.7, 12.0], "r²SCAN+rVV10": [-0.82, 0.31, 11.1, 11.5, 11.8], "optB88-vdW": [-0.75, 0.31, 11.2, 11.6, 11.9], "RPBE": [-0.68, 0.34, 10.9, 11.3, 11.6], "bonds_at_the_saddle": "C–H 1.60 Å", "log10_prefactor": 14.3}, {"step": "CH3CCH* → CH3CC* + H*", "times": "4/3", "rev-vdW-DF2": [-0.33, 0.5, 9.1, 9.8, 10.3], "r²SCAN+rVV10": [-0.36, 0.56, 8.5, 9.4, 10.0], "optB88-vdW": [-0.33, 0.54, 8.8, 9.5, 10.1], "RPBE": [-0.24, 0.55, 8.6, 9.4, 10.0], "bonds_at_the_saddle": "C–H 1.58 Å", "log10_prefactor": 14.3}, {"step": "CH3CC* → CH3C* + C*", "times": "4/3", "rev-vdW-DF2": [0.1, 1.2, 0.8, 2.9, 4.5], "r²SCAN+rVV10": [0.01, 1.28, -0.1, 2.2, 3.8], "optB88-vdW": [0.05, 1.16, 1.1, 3.2, 4.7], "RPBE": [0.2, 1.3, -0.3, 2.1, 3.7], "bonds_at_the_saddle": "C–C 2.10 Å", "log10_prefactor": 13.5}, {"step": "CH3C* → CH2C* + H*", "times": "4/3", "rev-vdW-DF2": [0.0, 0.86, 4.3, 5.6, 6.6], "r²SCAN+rVV10": [0.02, 0.91, 3.7, 5.2, 6.2], "optB88-vdW": [0.0, 0.93, 3.6, 5.0, 6.1], "RPBE": [0.12, 1.01, 2.7, 4.3, 5.5], "bonds_at_the_saddle": "C–H 1.51 Å", "log10_prefactor": 13.2}, {"step": "CH2C* → CHC* + H*", "times": "4/3", "rev-vdW-DF2": [-0.52, 0.55, 7.4, 8.3, 8.9], "r²SCAN+rVV10": [-0.59, 0.53, 7.7, 8.5, 9.0], "optB88-vdW": [-0.48, 0.64, 6.5, 7.5, 8.2], "RPBE": [-0.3, 0.71, 5.7, 6.9, 7.7], "bonds_at_the_saddle": "C–H 1.27 Å", "log10_prefactor": 13.1}, {"step": "1/2 Al3Ti(s) → 1/2 TiAl(s) + Al*", "reaction_energy_eV": {"rev-vdW-DF2": 0.63, "r²SCAN+rVV10": 0.73, "optB88-vdW": 0.59, "RPBE": 0.68}}, {"step": "CHC* → CH* + C*", "times": "4/3", "rev-vdW-DF2": [-0.14, 0.9, 4.2, 5.8, 6.9], "r²SCAN+rVV10": [-0.23, 0.98, 3.3, 5.0, 6.3], "optB88-vdW": [-0.2, 0.86, 4.6, 6.1, 7.2], "RPBE": [-0.04, 0.95, 3.6, 5.3, 6.5], "bonds_at_the_saddle": "C–C 2.08 Å", "log10_prefactor": 13.7}, {"step": "CH* → C* + H*", "times": "4/3", "rev-vdW-DF2": [-0.02, 1.17, 1.8, 3.8, 5.1], "r²SCAN+rVV10": [-0.05, 1.23, 1.2, 3.2, 4.7], "optB88-vdW": [-0.04, 1.19, 1.6, 3.6, 5.0], "RPBE": [0.1, 1.26, 0.8, 3.0, 4.5], "bonds_at_the_saddle": "C–H 1.67 Å", "log10_prefactor": 14.0}, {"step": "2 H* → H2*", "times": "6", "rev-vdW-DF2": [1.09, 1.64, -3.6, -0.4, 1.8], "r²SCAN+rVV10": [1.23, 1.78, -5.1, -1.7, 0.7], "optB88-vdW": [1.04, 1.61, -3.3, -0.1, 2.0], "RPBE": [0.81, 1.47, -1.8, 1.0, 3.1], "bonds_at_the_saddle": "H–H 0.78 Å", "log10_prefactor": 14.0}, {"step": "H2* → H2(g)", "times": "6", "rev-vdW-DF2": [0.05, 0.05, 11.7, 11.6, 11.5], "r²SCAN+rVV10": [0.04, 0.04, 11.8, 11.7, 11.6], "optB88-vdW": [0.06, 0.06, 11.6, 11.5, 11.5], "RPBE": [0.0, 0.0, 12.2, 12.0, 11.9], "log10_prefactor": 12.0}, {"step": "Ti* → Ti(s)", "reaction_energy_eV": {"rev-vdW-DF2": -0.58, "r²SCAN+rVV10": -0.61, "optB88-vdW": -0.57, "RPBE": -0.46}}, {"step": "Ti(s) + Al* → TiAl(s)", "reaction_energy_eV": {"rev-vdW-DF2": -1.06, "r²SCAN+rVV10": -1.22, "optB88-vdW": -1.03, "RPBE": -1.1}}]}, {"dose": "Al(C2H5)3", "sum": "1/2 TiAl(s) + Al(C2H5)3(g) + 4 C* + 4 O* → 1/2 Al3Ti(s) + 3 C2H4(g) + 4 CO(g) + 3/2 H2(g)", "steps": [{"step": "Al(C2H5)3(g) → Al(C2H5)3*", "rev-vdW-DF2": [-1.15, 0.0, 4.9, 4.8, 4.8], "r²SCAN+rVV10": [-1.34, 0.0, 4.9, 4.8, 4.8], "optB88-vdW": [-1.14, 0.0, 4.9, 4.8, 4.8], "RPBE": [0.12, 0.12, -3.0, -2.5, -2.2]}, {"step": "Al(C2H5)3* → Al(C2H5)* + 2 C2H5*, with no saddle by assumption", "note": "Many starts of Al(C2H5)3* fell apart as they relaxed on the learned potential PET-MAD, so the simulation lets it split and rejoin with no saddle, beside any path that has one. DFT didn't test that.", "reaction_energy_eV": {"rev-vdW-DF2": -0.31, "r²SCAN+rVV10": -0.2, "optB88-vdW": -0.34, "RPBE": -0.72}}, {"step": "Al(C2H5)* → Al* + C2H5*", "rev-vdW-DF2": [1.05, 1.17, 0.3, 2.4, 3.9], "r²SCAN+rVV10": [1.23, 1.34, -1.5, 0.9, 2.6], "optB88-vdW": [1.02, 1.17, 0.3, 2.4, 3.9], "RPBE": [1.11, 1.31, -1.2, 1.2, 2.9], "bonds_at_the_saddle": "Al–C 2.77 Å", "log10_prefactor": 12.7}, {"step": "C2H5* → C2H4* + H*", "times": "3", "rev-vdW-DF2": [0.22, 0.95, 3.5, 5.0, 6.1], "r²SCAN+rVV10": [0.14, 0.97, 3.3, 4.9, 6.0], "optB88-vdW": [0.35, 1.0, 2.9, 4.6, 5.7], "RPBE": [0.82, 1.17, 1.2, 3.1, 4.5], "bonds_at_the_saddle": "C–H 1.50 Å", "log10_prefactor": 13.4}, {"step": "C2H4* → C2H4(g)", "times": "3", "rev-vdW-DF2": [0.31, 0.31, 13.0, 13.1, 13.1], "r²SCAN+rVV10": [0.42, 0.42, 12.7, 13.1, 13.1], "optB88-vdW": [0.23, 0.23, 13.0, 13.1, 13.1], "RPBE": [-0.53, 0.0, 13.0, 13.1, 13.1], "log10_prefactor": 15.8}, {"step": "C* + O* → CO*", "times": "4", "rev-vdW-DF2": [1.97, 2.33, -11.5, -7.2, -4.2], "r²SCAN+rVV10": [2.12, 2.5, -13.4, -8.7, -5.5], "optB88-vdW": [2.11, 2.4, -12.2, -7.8, -4.7], "RPBE": [1.67, 2.18, -9.9, -5.9, -3.1], "bonds_at_the_saddle": "C–O 1.74 Å", "log10_prefactor": 13.3}, {"step": "CO* → CO(g)", "times": "4", "rev-vdW-DF2": [1.6, 1.6, -0.1, 2.8, 4.8], "r²SCAN+rVV10": [1.69, 1.69, -1.1, 2.0, 4.1], "optB88-vdW": [1.58, 1.58, 0.2, 3.0, 5.0], "RPBE": [0.9, 0.9, 7.4, 9.0, 10.1], "log10_prefactor": 16.9}, {"step": "2 H* → H2*", "times": "3/2", "values": "as above"}, {"step": "H2* → H2(g)", "times": "3/2", "values": "as above"}, {"step": "1/2 TiAl(s) + Al* → 1/2 Al3Ti(s)", "reaction_energy_eV": {"rev-vdW-DF2": -0.63, "r²SCAN+rVV10": -0.73, "optB88-vdW": -0.59, "RPBE": -0.68}}]}]}, "competing_reactions": {"fastest_steps_of_each_reactant_and_ligand": {"Ti(CH3CH(CH3)O)4*": [{"step": "Ti(CH3CH(CH3)O)4* → Ti(CH3CH(CH3)O)3* + CH3CH(CH3)O*", "values": "as above"}, {"step": "Ti(CH3CH(CH3)O)4* → Ti(CH3CH(CH3)O)3(CH3C(CH3)O)* + H*", "rev-vdW-DF2": [0.24, 1.63, -1.4, 1.3, 3.2], "r²SCAN+rVV10": [0.29, 1.73, -2.5, 0.3, 2.4], "optB88-vdW": [0.25, 1.7, -2.1, 0.7, 2.6], "RPBE": [0.48, 1.73, -2.5, 0.4, 2.4], "bonds_at_the_saddle": "C–H 1.92 Å", "log10_prefactor": 15.6}, {"step": "Ti(CH3CH(CH3)O)4* + H* → Ti(CH3CH(CH3)O)3* + CH3CH(CH3)OH*", "rev-vdW-DF2": [1.42, 2.12, -7.1, -3.2, -0.5], "r²SCAN+rVV10": [1.54, 2.29, -8.9, -4.7, -1.7], "optB88-vdW": [1.58, 2.23, -8.3, -4.2, -1.3], "RPBE": [0.47, 1.72, -2.8, 0.3, 2.5], "bonds_at_the_saddle": "Ti–O 3.66 Å, O–H 1.29 Å", "log10_prefactor": 15.4}, {"step": "Ti(CH3CH(CH3)O)4* → Ti(CH3CH(CH3)O)4(g)", "rev-vdW-DF2": [3.28, 3.28, -10.9, -5.0, -0.8], "r²SCAN+rVV10": [3.61, 3.61, -14.4, -7.8, -3.2], "optB88-vdW": [3.56, 3.56, -13.9, -7.4, -2.9], "RPBE": [0.54, 0.54, 13.0, 13.1, 13.1], "log10_prefactor": 23.9}], "Al(C2H5)3*": [{"step": "Al(C2H5)3* → Al(C2H5)* + 2 C2H5*", "note": "No minimum was found for Al(C2H5)2*, whose pieces stand for it.", "rev-vdW-DF2": [-0.31, 0.02, 12.5, 12.6, 12.6], "r²SCAN+rVV10": [-0.2, 0.03, 12.5, 12.5, 12.6], "optB88-vdW": [-0.34, 0.03, 12.5, 12.5, 12.6], "RPBE": [-0.72, 0.01, 12.7, 12.7, 12.7], "bonds_at_the_saddle": "Al–C 2.30 Å", "log10_prefactor": 12.8}, {"step": "Al(C2H5)3* → Al(C2H5)3(g)", "rev-vdW-DF2": [1.15, 1.15, 7.3, 9.3, 10.7], "r²SCAN+rVV10": [1.34, 1.34, 5.3, 7.6, 9.2], "optB88-vdW": [1.14, 1.14, 7.4, 9.4, 10.7], "RPBE": [-0.12, 0.0, 13.0, 13.1, 13.1], "log10_prefactor": 19.4}], "CH3CH(CH3)O*": [{"step": "CH3CH(CH3)O* → CH3CHCH3* + O*", "values": "as above"}, {"step": "CH3CH(CH3)O* → CH3C(CH3)O* + H*", "rev-vdW-DF2": [0.1, 1.57, -2.9, -0.2, 1.6], "r²SCAN+rVV10": [0.16, 1.66, -3.9, -1.1, 0.9], "optB88-vdW": [0.09, 1.63, -3.6, -0.8, 1.1], "RPBE": [0.62, 1.98, -7.3, -3.9, -1.5], "bonds_at_the_saddle": "C–H 1.59 Å", "log10_prefactor": 13.6}], "C2H5*": [{"step": "C2H5* → CH3CH* + H*", "rev-vdW-DF2": [-0.56, 0.71, 6.6, 7.6, 8.3], "r²SCAN+rVV10": [-0.65, 0.69, 6.7, 7.7, 8.4], "optB88-vdW": [-0.44, 0.87, 4.9, 6.2, 7.1], "RPBE": [-0.04, 1.2, 1.4, 3.3, 4.6], "bonds_at_the_saddle": "C–H 1.50 Å", "log10_prefactor": 13.8}, {"step": "C2H5* → C2H4* + H*", "values": "as above"}, {"step": "C2H5* → CH2* + CH3*", "rev-vdW-DF2": [-0.17, 1.17, 0.8, 2.8, 4.3], "r²SCAN+rVV10": [-0.24, 1.16, 1.0, 3.0, 4.4], "optB88-vdW": [-0.15, 1.25, 0.0, 2.2, 3.7], "RPBE": [0.09, 1.49, -2.6, 0.1, 1.9], "bonds_at_the_saddle": "C–C 2.05 Å", "log10_prefactor": 13.2}]}, "the_precursor_alone": {"about": "One dose and purge of the precursor on the clean face at 400 °C, in rev-vdW-DF2's simulation.", "gases_given_off_less_taken_up_per_nm2": {"H2(g)": 10, "CH3CHCH2(g)": 9.7, "Ti(CH3CH(CH3)O)4(g)": -2.9, "CH3CH2CH3(g)": 0.26}, "left_on_each_nm2": {"O*": 12, "C*": 4.6, "Ti*": 0.22}, "one_of_its_routes": "1/2 TiAl(s) + Ti(CH3CH(CH3)O)4(g) → 1/2 Ti3Al(s) + 4 CH3CHCH2(g) + 2 H2(g) + 4 O*", "steps": [{"step": "Ti(CH3CH(CH3)O)4(g) → Ti(CH3CH(CH3)O)4*", "values": "as above"}, {"step": "Ti(CH3CH(CH3)O)4* → Ti(CH3CH(CH3)O)3* + CH3CH(CH3)O*", "values": "as above"}, {"step": "Ti(CH3CH(CH3)O)3* → Ti(CH3CH(CH3)O)2* + CH3CH(CH3)O*", "values": "as above"}, {"step": "Ti(CH3CH(CH3)O)2* → Ti(CH3CH(CH3)O)* + CH3CH(CH3)O*", "values": "as above"}, {"step": "Ti(CH3CH(CH3)O)* → Ti* + CH3CH(CH3)O*", "values": "as above"}, {"step": "CH3CH(CH3)O* → CH3CHCH3* + O*", "times": "4", "values": "as above"}, {"step": "CH3CHCH3* → CH3CHCH2* + H*", "times": "4", "values": "as above"}, {"step": "CH3CHCH2* → CH3CHCH2(g)", "times": "4", "values": "as above"}, {"step": "2 H* → H2*", "times": "2", "values": "as above"}, {"step": "H2* → H2(g)", "times": "2", "values": "as above"}, {"step": "Ti* → Ti(s)", "values": "as above"}, {"step": "3/2 TiAl(s) → 1/2 Ti3Al(s) + Al*", "times": "1/3", "reaction_energy_eV": {"rev-vdW-DF2": 0.91, "r²SCAN+rVV10": 1.05, "optB88-vdW": 0.88, "RPBE": 0.95}}, {"step": "3 Ti(s) + Al* → Ti3Al(s)", "times": "1/3", "reaction_energy_eV": {"rev-vdW-DF2": -1.37, "r²SCAN+rVV10": -1.55, "optB88-vdW": -1.34, "RPBE": -1.4}}]}, "by_thermodynamics": {"about": "Each reactant's most favourable overall reaction by itself or with the film, whatever its rate, among the calculated solids and this network's gases, by rev-vdW-DF2's free energy at 300 °C.", "Ti(CH3CH(CH3)O)4": {"reaction": "58 TiAl(s) + Ti(CH3CH(CH3)O)4(g) → 29 TiAl2(s) + 14 TiH2(s) + 12 TiC(s) + 4 TiO(s)", "electronic energy, and free energy at 200, 300 and 400 °C with each gas at 1 bar, in eV": {"rev-vdW-DF2": [-39.35, -37.63, -36.77, -35.95], "r²SCAN+rVV10": [-41.89, -40.17, -39.31, -38.49], "optB88-vdW": [-39.82, -38.1, -37.23, -36.41], "RPBE": [-27.07, -25.35, -24.49, -23.67]}, "agreement": "The functionals agree on the sign at 300 °C, where they differ by up to 14.82 eV, or 43% of its mean size."}, "Al(C2H5)3": {"reaction": "28 TiAl(s) + Al(C2H5)3(g) → 29/2 TiAl2(s) + 15/2 TiH2(s) + 6 TiC(s)", "electronic energy, and free energy at 200, 300 and 400 °C with each gas at 1 bar, in eV": {"rev-vdW-DF2": [-17.39, -15.99, -15.47, -14.96], "r²SCAN+rVV10": [-18.5, -17.09, -16.57, -16.07], "optB88-vdW": [-17.31, -15.91, -15.38, -14.88], "RPBE": [-11.81, -10.41, -9.89, -9.38]}, "agreement": "The functionals agree on the sign at 300 °C, where they differ by up to 6.68 eV, or 47% of its mean size."}}, "decomposition_in_the_gas": {"method": "Single points in Gaussian bases in our DFT code, on PBE0-D3(BJ) structures, for the single steps that a search with the learned potential OrbMol-v2 found likeliest. Saddles have transition-state theory's rates, and bonds that break without one a ceiling, from rejoining at every collision. The rates are for 10 Pa of the vapour in 100 Pa of N2, and are forward ones alone, so less is lost where the products rejoin. Surfaces, chains and routes of several steps aren't counted, and can be far faster. Against 5 measured rates of silanes' and aluminium alkyls' eliminations at high pressure, the rates were off by a mean factor of 18.1 in ωB97M-V, 19.8 in PBE0-D3(BJ) and 86.0 in r²SCAN-D4. As free-energy barriers, in ωB97M-V, 8 differences between them of over 0.2 eV (0.68 on average) were 29% off, and 100% had the right sign. So ωB97M-V missed our pass mark (tenfold, with differences under 50% off and 85% right in sign). No transition metal's rate was checked, nor the slowing at low pressure. These rates aren't in the simulation.", "Ti(CH3CH(CH3)O)4": {"fastest_at_400_°C": "Ti(CH3CH(CH3)O)4 → TiH(CH3CH(CH3)O)3 + CH3C(CH3)O", "log10 of the calculated channels' forward rate per second at 200, 300 and 400 °C": {"ωB97M-V": [-7.2, -3.5, -0.9], "PBE0-D3(BJ)": [-8.4, -4.5, -1.8], "r²SCAN-D4": [-7.6, -3.8, -1.2], "ωB97M(2)": [-7.8, -4.0, -1.3]}}, "Al(C2H5)3": {"fastest_at_400_°C": "Al(C2H5)3 → AlH(C2H5)2 + C2H4", "log10 of the calculated channels' forward rate per second at 200, 300 and 400 °C": {"ωB97M-V": [-1.5, 1.0, 2.8], "PBE0-D3(BJ)": [-0.8, 1.6, 3.3], "r²SCAN-D4": [0.5, 2.6, 4.2], "ωB97M(2)": [-2.0, 0.6, 2.4], "CCSD(T)": [-1.8, 0.8, 2.6]}}}}, "simulated_growth": {"about": "Simulated every 25 °C. Growth is the metal's atoms a nm² in the last cycle, and counts from 0.15. It's unlimited, as in chemical vapour deposition, if it's over 30 or if a dose of the precursor by itself still deposits over a quarter as much after 200 to 1,900 s of it, on the shared steps, which lack any traps or routes that this cycle's add. That deposit may then still be changing, by tenfold or more. What one reactant deposits otherwise is named at about that share, and etching is a net loss of the metal. Such rates assume an endless supply of gas. Self-limited growth needn't be saturated, since the cycle may clear the residues that stop a reactant by itself. A window is where growth is self-limited, the metal's share of the deposit is within 9 at.% of the film's, the precursor doesn't go on depositing with its residues, and no foreign solid is named. One is named only if it's favoured at the end of every dose (in unlimited growth, of the precursor's), among the elements and the incomplete set of compounds, nearly all binary, that were calculated. The face also has to hold over one atom a nm² of each of its foreign elements, even if only in whole ligands, so a solid may be favoured within a window too. Of several, the one that gains most for each of its atoms is named, though another may be more stable. All four functionals put every checked deposition from a halide, a carbonyl or RuO4 too far uphill, by about half of its enthalpy's mean size, so a lack of growth, or etching, may be false even where they agree.", "doubt": "The precursor's carbon has no sink in the model's main runs, so any that stays shuts the face, and limits the growth by assumption. A lack of deposition by the precursor alone, or a window's upper end, is therefore no sign that it's stable. In the other limit, if its carbon can also become graphite with no barrier, which may be too easy, the precursor alone still stops up to 650 °C in rev-vdW-DF2. Other residues, or fragments that don't reach bare C, can still shut the face, so that is no sign of stability either. Near or below the simulated amounts of C* and O*, DFT's layers rebuild the face or react, so their saturation is unsure, and a real face may go on reacting.", "rev-vdW-DF2": {"outcomes": {"50 to 400 °C": "no growth of TiAl, with solid TiC favoured", "425 °C": "no growth of TiAl, with solid C favoured", "450 to 500 °C": "no growth of TiAl, with solid C favoured; the co-reactant by itself, from the clean face, goes on depositing its own metal", "525 to 650 °C": "the cycles deposit an excess of the co-reactant's metal, with solid C favoured; the co-reactant by itself, from the clean face, goes on depositing its own metal"}, "°C": [100, 150, 200, 250, 300, 350, 400], "Ti in a cycle": [0, 0, 0, 0, 0, 0, 0], "Al in a cycle": [0, 0, 0.011, 0, 0, 0.035, 0.047], "Ti from the precursor alone, with no sink for its carbon": [0, 0.0071, 0, 0, 0, 0, 0], "Ti from the precursor alone, if its residues can form solids, and its carbon graphite, with no barrier": [0, 0.0051, 0, 0, 0, 0.0057, 0.0055], "still_changing_in_the_last_cycle": "350 to 450 and 500 to 525 °C", "C left in broken ligands by its first dose": [0.11, 0.27, 0.68, 1.5, 2.6, 3.7, 4.6], "at_400_°C_where_the_cycles_give_no_growth": {"left_on_each_nm2": {"O*": 12, "C*": 4.6, "Al*": 4.5, "Al(C2H5)*": 2.3}, "most_limiting_step": "None was found within a few cycles, but making C2H5* → CH3CH* + H* ten times faster both ways helps later. Over the last 20 of 200 more cycles the mean growth is 1.1e-08 with that haste, and -1.3e-10 without. No other step was followed so long."}}, "r²SCAN+rVV10": {"outcomes": {"50 to 475 °C": "no growth of TiAl, with solid TiC favoured", "500 °C": "no growth of TiAl, with solid TiC favoured; the co-reactant by itself, from the clean face, goes on depositing its own metal", "525 to 575 °C": "no growth of TiAl, with solid C favoured; the co-reactant by itself, from the clean face, goes on depositing its own metal", "600 to 650 °C": "the cycles deposit an excess of the co-reactant's metal, with solid C favoured; the co-reactant by itself, from the clean face, goes on depositing its own metal"}, "°C": [100, 150, 200, 250, 300, 350, 400], "Ti in a cycle": [0, 0, 0, 0, 0, 0, 0], "Al in a cycle": [0, 0, 0, 0, 0, 0, 0.018], "Ti from the precursor alone, with no sink for its carbon": [0, 0, 0, 0.0078, 0, 0, 0], "Ti from the precursor alone, if its residues can form solids, and its carbon graphite, with no barrier": [0, 0, 0, 0.02, 0, 0.0071, 0.0075], "still_changing_in_the_last_cycle": "150 to 175, 450 to 525 and 575 to 600 °C", "C left in broken ligands by its first dose": [0, 0.14, 0.34, 0.47, 1.2, 2.2, 3.1], "at_400_°C_where_the_cycles_give_no_growth": {"left_on_each_nm2": {"O*": 14, "C*": 3.2, "Al(C2H5)*": 1.4, "Ti*": 0.17}, "most_limiting_step": "None was confirmed. Making Al(C2H5)* → Al* + C2H5* ten times faster both ways raises the growth a few cycles later from 0.00024 to 0.0025, the most of 4 tried that pile up no residue, but that gain fades. Over the last 20 of 200 more cycles the mean growth is 3.9e-06 with that haste, and 8.1e-06 without. No other step was followed so long."}}, "optB88-vdW": {"outcomes": {"50 to 400 °C": "no growth of TiAl, with solid TiC favoured", "425 to 475 °C": "no growth of TiAl, with solid C favoured; the co-reactant by itself, from the clean face, goes on depositing its own metal", "500 to 650 °C": "the cycles deposit an excess of the co-reactant's metal, with solid C favoured; the co-reactant by itself, from the clean face, goes on depositing its own metal"}, "°C": [100, 150, 200, 250, 300, 350, 400], "Ti in a cycle": [0, 0, 0, 0, 0, 0, 0], "Al in a cycle": [0, 0, 0.011, 0.0061, 0.015, 0.055, 0.0067], "Ti from the precursor alone, with no sink for its carbon": [0, 0.026, 0, 0, 0, 0, 0], "Ti from the precursor alone, if its residues can form solids, and its carbon graphite, with no barrier": [0, 0.014, 0.012, 0, 0.0052, 0.0088, 0.0093], "atoms from Al(C2H5)3 alone, in one dose after a long exposure of the clean face": [0, 0, 0.029, 0.011, 0.0054, 0, 0.074], "still_changing_in_the_last_cycle": "50, 150, 350 to 400 and 525 to 550 °C", "C left in broken ligands by its first dose": [0.16, 0.27, 0.62, 1.1, 2.0, 2.9, 3.7], "at_400_°C_where_the_cycles_give_no_growth": {"left_on_each_nm2": {"O*": 13, "Al*": 9.6, "C*": 3.7, "Al(C2H5)*": 3.5}, "most_limiting_step": "The face is still slowly filling with C, of which the doses remove less than they bring."}}, "RPBE": {"outcomes": {"50 to 350 °C": "no growth of TiAl, with solid TiC favoured", "375 °C": "no growth of TiAl, with solid TiC favoured; the co-reactant by itself, from the clean face, goes on depositing its own metal", "400 to 550 °C": "no growth of TiAl, with solid C favoured; the co-reactant by itself, from the clean face, goes on depositing its own metal", "575 to 650 °C": "the cycles deposit an excess of the co-reactant's metal, with solid C favoured; the co-reactant by itself, from the clean face, goes on depositing its own metal"}, "°C": [100, 150, 200, 250, 300, 350, 400], "Ti in a cycle": [0, 0, 0, 0, 0, 0, 0], "Al in a cycle": [0, 0, 0.007, 0.046, 0.066, 0, 0.08], "Ti from the precursor alone, with no sink for its carbon": [0, 0, 0, 0, 0, 0, 0], "Ti from the precursor alone, if its residues can form solids, and its carbon graphite, with no barrier": [0, 0, 0, 0, 0, 0, 0], "atoms from Al(C2H5)3 alone, in one dose after a long exposure of the clean face": [0, 0.0053, 0.011, 0.0085, 0.048, 0.14, 0.22], "still_changing_in_the_last_cycle": "275 to 425 °C", "where_the_film_loses_almost_only_Al,_which_can't_last": "125 °C", "C left in broken ligands by its first dose": [0, 0, 0, 0, 0, 0, 0], "at_400_°C_where_the_cycles_give_no_growth": {"left_on_each_nm2": {"Al*": 18, "C*": 7.1, "Al(C2H5)*": 1.9, "C2*": 0.75}}}, "rev-vdW-DF2, if every adsorbate crowds every other": {"50 to 300 °C": "no growth of TiAl, with solid TiC favoured", "325 to 425 °C": "no growth of TiAl, with solid TiC favoured; the co-reactant by itself, from the clean face, goes on depositing its own metal", "450 to 550 °C": "no growth of TiAl, with solid C favoured; the co-reactant by itself, from the clean face, goes on depositing its own metal", "575 to 650 °C": "the cycles deposit an excess of the co-reactant's metal, with solid C favoured; the co-reactant by itself, from the clean face, goes on depositing its own metal"}}, "one_simulated_cycle": {"about": "Cycle 100 of rev-vdW-DF2's simulation at 400 °C, on each nm². Only the largest amounts are given.", "doses": [{"dose": "Ti(CH3CH(CH3)O)4", "gases_given_off_less_taken_up": {"C2H4(g)": 0.085, "H2(g)": 0.046}, "left_after_its_purge": {"O*": 12, "C*": 4.6, "Al*": 4.5, "Al(C2H5)*": 2.2}, "change_in_solids": {"Al3Ti(s)": 0.043, "TiAl2(s)": -0.043}}, {"dose": "Al(C2H5)3", "gases_given_off_less_taken_up": {"C2H4(g)": 0.2, "H2(g)": 0.11, "Al(C2H5)3(g)": -0.1}, "left_after_its_purge": {"O*": 12, "C*": 4.6, "Al*": 4.5, "Al(C2H5)*": 2.3}, "change_in_solids": {}}], "atoms_still_piling_up_in_each_cycle": {"Al": 0.054, "H": 0.034, "C": 0.014}}, "simulated_window_up_to_400_°C": {"rev-vdW-DF2": "none", "r²SCAN+rVV10": "none", "optB88-vdW": "none", "RPBE": "none", "agreement": "No functional has one.", "rev-vdW-DF2, if every adsorbate crowds every other": "none"}}